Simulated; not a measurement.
{"formula": "EuMoON2", "space_group": "P1", "property": "relaxed structure and formation energy", "method": {"name": "r²SCAN", "program": "dft", "known_error": "On compounds other than oxides and halides in our tests, it missed measured formation enthalpies by 0.06 eV per atom and volumes by 1.6% on average. Its competing phases and elements may have used any of our builds. Put on one zero, their energies agreed within 0.13 meV per atom in nine of ten, but about one magnetic run in fifty ended in another state."}, "notes": ["DFT took every step of the relaxation. No distortion of lower symmetry was looked for, except any that an order of spins or orbitals brings, so the crystal may be unstable against one.", "The hull is built from a list of measured and predicted phases of these elements, in the same method. Most of those were relaxed by a learned potential and then loosely by DFT, which in a few left the potential's cell as it was.", "In our tests the cohesive energies of 22 transition metals missed by 0.4 eV per atom on average, and a compound carries its elements' errors in proportion.", "The states at the Fermi level are averaged over about 0.1 eV.", "A label such as Eu1 counts that element's sites, in the structure's order.", "Our list of phases has no other structure of this formula, so none was compared.", "r²SCAN puts Eu's filled 4f levels too high, which narrows the gap of a compound of divalent Eu or closes it, and its volume can be 5% too small.", "r²SCAN can choose the wrong magnetic order in a metal."], "caution": "Some of these results are doubtful; see the notes after them.", "structure": {"cell": {"a": 5.584, "b": 5.607, "c": 9.704, "alpha": 73.79, "beta": 73.92, "gamma": 60.57}, "sites": [["Eu", "1a", 0, 0, 0], ["Eu", "1a", 0.2624, 0.2259, 0.257], ["Eu", "1a", 0.4945, 0.5103, 0.5065], ["Eu", "1a", 0.7488, 0.7642, 0.735], ["Mo", "1a", 0.1054, 0.1531, 0.6325], ["Mo", "1a", 0.3638, 0.3853, 0.8728], ["Mo", "1a", 0.6483, 0.6189, 0.1145], ["Mo", "1a", 0.9011, 0.8449, 0.3612], ["O", "1a", 0.0356, 0.9098, 0.5312], ["O", "1a", 0.513, -0.0675, 0.5248], ["O", "1a", 0.5398, 0.3785, 0.0432], ["O", "1a", 0.7364, 0.2491, 0.308], ["N", "1a", 0.0314, 0.4171, 0.0296], ["N", "1a", 0.2382, 0.2817, 0.7411], ["N", "1a", 0.2419, 0.7563, 0.2473], ["N", "1a", 0.26, 0.7397, 0.7915], ["N", "1a", 0.5323, 0.9161, 0.9804], ["N", "1a", 0.7393, 0.7817, 0.2405], ["N", "1a", 0.7555, 0.2419, 0.7533], ["N", "1a", 1.0132, 0.4573, 0.484]], "relaxed_in": "r²SCAN", "before_relaxation": {"source": "a calculated one from the Open Quantum Materials Database", "space_group": "P1", "cell": {"a": 5.549, "b": 5.556, "c": 9.661, "alpha": 74.3, "beta": 74.09, "gamma": 61.1}, "sites": [["Eu", "1a", 0, 0, 0], ["Eu", "1a", 0.2456, 0.2358, 0.2578], ["Eu", "1a", 0.4928, 0.4933, 0.5006], ["Eu", "1a", 0.7511, 0.7718, 0.7326], ["Mo", "1a", 0.0958, 0.1525, 0.6279], ["Mo", "1a", 0.3612, 0.3916, 0.8696], ["Mo", "1a", 0.6433, 0.6203, 0.1124], ["Mo", "1a", 0.8862, 0.8565, 0.3607], ["O", "1a", 0.0667, 0.9069, 0.5283], ["O", "1a", 0.5131, 0.0122, 0.5282], ["O", "1a", 0.547, 0.3735, 0.0468], ["O", "1a", 0.7727, 0.253, 0.2999], ["N", "1a", 0.0214, 0.4602, 0.0283], ["N", "1a", 0.2298, 0.294, 0.7503], ["N", "1a", 0.2329, 0.7316, 0.2517], ["N", "1a", 0.2894, 0.7435, 0.7854], ["N", "1a", 0.5054, 0.9344, 0.9895], ["N", "1a", 0.7022, 0.7943, 0.2544], ["N", "1a", 0.7702, 0.2184, 0.7625], ["N", "1a", 0.9752, 0.4772, 0.4971]]}}, "values": {"formation_energy_eV_per_atom": -1.553, "energy_above_hull_meV_per_atom": 0, "cohesive_energy_eV_per_atom": 5.6, "band_gap_eV": 0.0, "states_at_fermi_level_per_eV_per_atom": 0.68, "unenhanced_sommerfeld_coefficient_mJ_per_K2_per_mol_of_atoms": 1.59, "density_g_per_cm3": 7.74, "volume_Å3_per_atom": 12.53, "magnetic_order": "ferromagnetic", "kind_of_order_is_decided_in_this_method": false, "net_moment_μB_per_formula_unit": 6.75, "dimensions_of_bonding": 3, "is_polar": true, "nearest_neighbours_Å": {"Mo–N": 1.76, "Mo–O": 1.95, "Eu–O": 2.4}, "neighbours": {"Eu1": "1 O at 2.41 Å and 9 N at 2.50 to 3.12 Å", "Eu2": "5 O (1 at 2.44 and 4 at 2.78 to 3.09 Å) and 6 N at 2.56 to 3.05 Å [1 more N at 3.21 Å]", "Eu3": "5 O (3 at 2.42 to 2.48 and 2 at 3.15 to 3.24 Å) and 7 N at 2.69 to 3.06 Å [distorted EuO₅N₇ cuboctahedron]", "Eu4": "2 O at 2.40 and 2.45 Å and 8 N at 2.53 to 2.99 Å [1 more N at 3.29 Å]", "Mo1": "4 N (3 at 1.85 to 1.89 and 1 at 2.30 Å) and 2 O at 2.11 Å [MoN₄O₂ octahedron, uneven bonds, angles 78 to 100°]", "Mo2": "5 N (4 at 1.78 to 2.04 and 1 at 2.34 Å) and 1 O at 2.13 Å [MoN₅O octahedron, uneven bonds, angles 79 to 101°]", "Mo3": "4 N at 1.76 to 2.15 Å and 2 O at 2.05 and 2.32 Å [MoN₄O₂ octahedron, uneven bonds, angles 80 to 102°]", "Mo4": "3 N (1 at 1.82, 1 at 1.86 and 1 at 2.04 Å) and 3 O (1 at 1.95, 1 at 2.17 and 1 at 2.22 Å) [MoN₃O₃ octahedron, uneven bonds, angles 81 to 99°]", "O1": "2 Mo at 2.11 and 2.17 Å (153° apart) and 3 Eu (1 at 2.40, 1 at 2.44 and 1 at 3.09 Å)", "O2": "2 Mo at 2.11 and 2.22 Å (160° apart) and 4 Eu (2 at 2.45 to 2.48 and 2 at 2.96 to 3.15 Å)", "O3": "2 Mo at 2.05 and 2.13 Å (141° apart) and 2 Eu at 2.41 and 2.44 Å", "O4": "2 Mo at 1.95 and 2.32 Å and 3 Eu (1 at 2.42, 1 at 2.78 and 1 at 2.89 Å)", "N1": "2 Mo at 1.92 and 2.01 Å (151° apart) and 3 Eu (1 at 2.53, 1 at 2.56 and 1 at 3.12 Å)", "N2, N6, N7 and N8": "2 Mo at 1.85 to 2.04 Å (165 to 173° apart) and 4 Eu at 2.57 to 3.05 Å", "N3 and N4": "2 Mo (1 at 1.78 to 1.82 and 1 at 2.15 to 2.30 Å) and 4 Eu at 2.50 to 3.06 Å", "N5": "2 Mo at 1.76 and 2.34 Å and 3 Eu (1 at 2.53, 1 at 2.73 and 1 at 2.93 Å)"}, "shortest_distances_of_other_pairs_Å": {"Eu–Mo": 3.29, "Eu–Eu": 3.8, "Mo–Mo": 3.82}, "lowest_mixture_of_other_formulas": [{"formula": "Mo5N6", "space_group": "P6_3/mcm", "share_of_atoms": 0.367, "formation_energy_eV_per_atom": -0.595, "structure_is_by_analogy": true}, {"formula": "Eu3O4", "space_group": "Pnma", "share_of_atoms": 0.35, "formation_energy_eV_per_atom": -3.175, "structure_is_from": "the Materials Project"}, {"formula": "Eu3Mo2N6", "space_group": "I4/mmm", "share_of_atoms": 0.183, "formation_energy_eV_per_atom": -1.102, "structure_is_by_analogy": true}, {"formula": "N2", "space_group": "Pa-3", "share_of_atoms": 0.1, "formation_energy_eV_per_atom": -0.016, "structure_is_from": "the Materials Project"}], "energy_above_that_mixture_meV_per_atom": -20}, "notes_on_the_results": {"notes": ["The crystal's relaxation moved far from the starting structure.", "Through its 1 to 5 O and 6 to 9 N, each Eu shares faces with 3 to 6 Eu and 4 to 8 Mo, edges with 0 to 3 Eu and 0 to 4 Mo, and corners with 9 to 11 Eu and 0 to 1 Mo. Through its 1 to 3 O and 3 to 5 N, each Mo shares faces with 4 to 8 Eu, edges with 0 to 4 Eu, and corners with 0 to 1 Eu and 6 Mo (Mo–N/O–Mo 141 to 175°).", "The formation energy is relative to distorted bcc Eu (antiferromagnetic in r²SCAN), bcc Mo, O₂ molecules and N₂ molecules.", "The magnetic order is undecided, since the lowest states are too close to rank with confidence."]}, "run_times": {"relaxation_and_ground_state": ["The learned potential PET-OMat, first guess at the structure, which DFT may not use (20 atoms): 10 s on 4 vCPUs (Intel Xeon).", "r²SCAN single point, 85 runs (spin-polarised): from 10 s (20 atoms, 32 k-points) to 6.6 min (40 atoms, 96 k-points, light settings) on 16 vCPUs, summing to 2.0 h.", "r²SCAN relaxation, 6 runs (spin-polarised): from 74 s (20 atoms, 75 k-points, 9 steps) to 10 min (40 atoms, 216 k-points, 7 steps) on 16 vCPUs, summing to 28 min.", "r²SCAN single point with band energies, 2 runs (20 atoms, 432 k-points, bands at 218 k-points, spin-polarised): 3.2 to 4.5 min each on 16 vCPUs (Intel Xeon).", "Together these used 42 vCPU-hours."]}}